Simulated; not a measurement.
{"formula": "FeNi9In2", "space_group": "P4/mmm", "property": "magnetic ground state among collinear orders", "method": {"name": "r²SCAN", "program": "dft", "known_error": "On metals of V to Ni other than oxides and halides in our tests, it told rightly whether a magnet has a net moment or is an antiferromagnet in 82 of 96, made strong magnets' net moments 14% too large on average, and gave moments to 13 of 22 that have no magnetic order. Its competing phases and elements may have used any of our builds. Put on one zero, their energies agreed within 0.13 meV per atom in nine of ten, but about one magnetic run in fifty ended in another state."}, "notes": ["The moments are spins alone, and a site's is that within a sphere whose radius is about 0.4 of its atom's shortest bond.", "A label such as Ni1 counts that element's sites, in the structure's order.", "Moments that are too large can reverse the polarisation's sign, as they do in iron.", "r²SCAN puts the magnetic metals Cr, Fe and Co too low in energy beside many of their compounds, so one that has been made can seem unstable, most of all where that element is among its competing phases.", "In our tests r²SCAN made most magnetic metals' net moments too large, a few by over half. A weak moment can be several times too large, and even a large one may not be real."], "caution": "Some of these results are doubtful; see the notes after them.", "values": {"magnetic_order": "ferromagnetic", "kind_of_order_is_decided_in_this_method": true, "net_moment_μB_per_formula_unit": 7.29, "magnetisation_T": 0.59, "site_moments_μB": {"Fe": 3.19, "Ni1": 0.76, "Ni2": 0.37, "Ni3": 0.36, "Ni4": 0.66}, "spin_polarisation_at_fermi_level_percent": -54, "list_of_orders": [{"order": "parallel spins", "energy_meV_per_magnetic_atom": 0}, {"order": "spins opposed in none of the Fe–Fe pairs at 3.65 Å and half at 10.87 Å", "energy_meV_per_magnetic_atom": 5.8}, {"order": "spins opposed in none of the Fe–Fe pairs at 3.65 Å and all at 10.87 Å", "energy_meV_per_magnetic_atom": 9.7}, {"order": "spins opposed in half of the Fe–Fe pairs at 3.65 Å and all at 10.87 Å", "energy_meV_per_magnetic_atom": 74}, {"order": "spins opposed in all of the Fe–Fe pairs at 3.65 Å and all at 10.87 Å", "energy_meV_per_magnetic_atom": 78}]}, "structure": {"cell": {"a": 3.649, "c": 10.868}, "sites": [["Fe", "1a", 0, 0, 0], ["Ni", "1c", 0.5, 0.5, 0], ["Ni", "2e", 0, 0.5, 0.5], ["Ni", "2h", 0.5, 0.5, 0.3287], ["Ni", "4i", 0, 0.5, 0.1515], ["In", "2g", 0, 0, 0.3269]], "relaxed_in": "r²SCAN", "starting_structure": "a guess, made by putting other elements into a known structure and scaling its cell"}, "ground_state": {"method": "r²SCAN", "program": "dft", "energy_above_hull_meV_per_atom": 50}, "notes_on_the_results": {"notes": ["By their coarse meshes of k-points, the list's energies can be several meV off.", "The polarisation is averaged over about 0.1 eV, and is negative since it favours the minority spin.", "This is the lowest state found from nine collinear starts. The list's distances and energies, per magnetic atom, are from rougher runs with fewer k-points, on the structure relaxed from parallel spins. With the two compared states relaxed and with the full k-points, the best other state of short period (spins opposed in none of the pairs at 3.65 Å and all at 10.87 Å) lies 11.9 meV per magnetic atom higher. An order that turns over less often, as with two layers up and two down, or unevenly, as with one spin in four, lies closer to parallel spins, at +5.8 meV per magnetic atom in the rougher runs, but isn't counted as the best other state. The list leaves out further states, from +75 up. The atoms that count as magnetic here are all of the Fe and 5/9 of the Ni."]}}